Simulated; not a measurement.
{"formula": "Sr12RhAu6", "space_group": "R-3", "property": "Bader charges", "method": {"name": "r²SCAN, with Bader's analysis of the density", "program": "our DFT code", "known_error": "In our tests on over 100 crystals, our DFT code's and VASP's mean charges of an element differed by 0.01 e in the median, and by about 0.3 e at most, in perchlorates, where our DFT code's match a calculation with all the electrons."}, "notes": ["A Bader charge is not an oxidation state: in a salt it's usually smaller, and in an alloy it also counts how the atoms share the space.", "Our own script averages the atoms' charges, and gives any maximum of the density on a bond between two like atoms of a non-metal or metalloid to those atoms.", "Electrons between the atoms, as in an electride, count as an atom's unless the density has a maximum there.", "The values leave out spin–orbit coupling."], "structure": {"cell": {"a": 13.825, "c": 12.866}, "sites": [["Sr", "18f", 0.0277, 0.2144, 0.3925], ["Sr", "18f", 0.0381, 0.1956, 0.8826], ["Rh", "3a", 0, 0, 0], ["Au", "18f", 0.0445, 0.2649, 0.6451]], "relaxed_in": "r²SCAN", "starting_structure": "a calculated one from the Alexandria database"}, "values": {"mean_charges_e": {"Sr": 1.22, "Rh": -2.45, "Au": -2.04}, "mean_basin_volumes_Å3": {"Sr": 26.1, "Rh": 54.7, "Au": 57.0}}, "ground_state": {"method": "r²SCAN", "program": "our DFT code", "energy_above_hull_meV_per_atom": 33, "magnetic_order": "none"}, "run_times": {"this_property": ["Our DFT code, r²SCAN single point with Bader charges (19 atoms, 162 k-points): 39 s on 16 vCPUs (Intel Xeon)."]}}